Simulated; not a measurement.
{"formula": "InBi", "space_group": "P4/nmm", "property": "pair of antisites", "of": {"defect": "Bi and In on each other's sites", "charge": 0}, "method": {"name": "r²SCAN+rVV10 supercell, relaxed in a fixed cell", "program": "dft", "known_error": "It wasn't checked against measurement; in seven tests a larger cell changed it by up to 0.34 eV, and may change it by more where the two atoms aren't neighbours or leave their sites."}, "notes": ["Two nearby atoms of unlike elements, from among Bi and In, were exchanged in a supercell of 48 atoms that repeats every 9.7 Å, and all atoms were relaxed in the fixed cell.", "The values leave out spin–orbit coupling.", "The remaining notes are on the crystal's structure and ground state.", "A real form can lie above another if it is made at high pressure or temperature. DFT can also misrank two forms, as r²SCAN puts rutile above anatase, and hcp Co above bcc."], "caution": "The crystal's structure or ground state is in some doubt; see the notes after the results.", "structure": {"origin_choice": 2, "cell": {"a": 4.863, "c": 5.157}, "sites": [["In", "2a", 0.75, 0.25, 0], ["Bi", "2c", 0.25, 0.25, 0.3667]], "relaxed_in": "r²SCAN+rVV10", "starting_structure": "a measured one from the Crystallography Open Database"}, "values": {"energy_to_exchange_two_nearby_atoms_eV": 0.76}, "ground_state": {"method": "r²SCAN+rVV10", "program": "dft", "energy_above_hull_meV_per_atom": 12, "magnetic_order": "none"}, "notes_on_the_results": {"notes": ["The pair is Bi–In (3.08 Å), whose exchange takes 0.76 eV.", "The mean distance to the atoms that were nearest to each site goes from 3.08 to 3.21 Å with In on Bi's site (3 In and 1 Bi) and from 3.26 to 3.32 Å with Bi on In's site (5 In and 3 Bi, which end at 3.15 to 3.62 Å).", "A learned potential (PET-OMat) gave DFT its first guess, and found no other low minimum by pushing the atoms around this pair, leaving aside any in which it goes back.", "The remaining notes are on the crystal's structure and ground state.", "Its cell's c ends 8% longer than in the measured structure from which it began, which is beyond the usual error.", "The crystal lies 12 meV per atom above another structure of this formula, one from the Materials Project in space group F-43m.", "Spin–orbit coupling takes the ground state's density of states at the Fermi level from 0.23 to 0.16 per eV per atom."]}, "run_times": {"this_property": ["The learned potential PET-OMat, relaxations of a supercell with an antisite pair (48 atoms, 1 defect position): 31 s on 16 vCPUs (AMD EPYC).", "r²SCAN+rVV10 relaxation in a fixed cell, 2 runs (48 atoms, 18 k-points): 41 s (4 steps) and 82 s (6 steps) on 16 vCPUs (AMD EPYC).", "r²SCAN+rVV10 single point, 2 runs (4 atoms): 6 s (6×6×6 k-mesh) and 11 s (1,200 k-points) on 4 vCPUs (AMD EPYC).", "r²SCAN+rVV10 single point (48 atoms, 100 k-points): 2.0 min on 16 vCPUs (AMD EPYC).", "Together these used 74 vCPU-minutes.", "Its runs, timed or not, include those on the perfect crystal."]}}